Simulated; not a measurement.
{"formula": "Cd(SeH)Br", "space_group": "C2/m", "property": "spin–orbit splittings at the band edges", "method": {"name": "r²SCAN with spin–orbit coupling", "program": "dft", "known_error": "In our tests on 11 semiconductors with no atom heavier than tellurium, r²SCAN's split-off energies were typically 5% under the measured ones (in Carrier and Wei, arXiv:cond-mat/0403409), while its gaps are usually too narrow, and its spin splittings have had only one test against measurement (Sakano et al., arXiv:1205.3005)."}, "notes": ["The bands, and so the gap, were made self-consistent with spin–orbit coupling, with no atom moved.", "The crystal has an inversion, which with time reversal keeps every level twofold, so no band's spins are split.", "Coordinates of k are in the reciprocal axes of the conventional cell.", "The remaining notes are on the crystal's structure and ground state.", "The gap in r²SCAN+rVV10 is typically 20 to 30% too narrow, by our tests."], "caution": "The crystal's structure or ground state is in some doubt; see the notes after the results.", "values": {"r²SCAN_gap_without_the_coupling_eV": 2.58, "r²SCAN_gap_with_the_coupling_eV": 2.56, "valence_top_at": "zone-boundary point k = (1, 0, −0.5)", "conduction_bottom_at": "Γ", "valence_spin_splitting_meV": 0, "valence_spin_splitting_coefficient_α_eV_Å": 0, "conduction_spin_splitting_meV": 0, "conduction_spin_splitting_coefficient_α_eV_Å": 0}, "structure": {"cell": {"a": 11.95, "b": 4.208, "c": 10.206, "beta": 125.62}, "sites": [["Cd", "4i", 0.1803, 0, 0.1818], ["H", "4i", 0.3052, 0, 0.5982], ["Se", "4i", 0.2006, 0, 0.6314], ["Br", "4i", 0.0747, 0, 0.8742]], "relaxed_in": "r²SCAN+rVV10", "starting_structure": "a calculated one, made by putting other elements into a structure from the Materials Project or the Crystallography Open Database and relaxing it with the learned potential PET-OMat"}, "ground_state": {"method": "r²SCAN+rVV10", "program": "dft", "energy_above_hull_meV_per_atom": 40, "magnetic_order": "none"}, "notes_on_the_results": {"notes": ["Without the coupling, neither edge is a threefold level that lies clear of the other bands, so no split-off energy is given.", "The remaining notes are on the crystal's structure and ground state.", "The crystal's relaxation moved far from the starting structure."]}, "run_times": {"this_property": ["r²SCAN single point, 2 runs (8 atoms): 10 s (200 k-points) and 12 s (48 k-points) on 4 vCPUs.", "r²SCAN single point with band energies, 2 runs (8 atoms, 48 k-points): 5 s (bands at 10 k-points) and 11 s (bands at 74 k-points) on 4 vCPUs (AMD EPYC).", "r²SCAN+SOC single point with band energies (8 atoms, 48 k-points, with a search for the band edges over many further k-points): 10 s on 16 vCPUs (Intel Xeon).", "Together these used 5.2 vCPU-minutes."]}}